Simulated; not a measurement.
{"title": "Ag dissolved in Mo", "series": ["Ag in elemental metals, on the host's site", "Guests in Mo, on the host's site"], "method": "Plane-wave PAW DFT in our DFT code, in a neutral periodic cell of the ideal crystal, of fixed size, at 0 K, with no zero-point energy or spin–orbit coupling. The learned potential PET-OMat-S 1.0 proposed starting structures, and gives none of the values. r²SCAN relaxed them with quicker settings: a 2×2×2 k-mesh, a smearing of 0.2 eV, coarser grids, larger cores for a host's late metals, and plane waves that fade out around 390 eV. r²SCAN's energies are single points at those structures, on a 5×5×5 mesh (interpolated from a coarser one) with that cutoff at 450 eV and a search for lower electronic and magnetic states, and are extrapolated from a smearing of 0.1 eV to none. PBEsol, RPBE and optB86b-vdW gave single points on the coarse mesh, with spin only where r²SCAN has moments and with those structures stretched to each one's own lattice, and take r²SCAN's correction for the mesh.", "definitions": "A solution energy is that of putting one guest atom in the crystal, and is positive where that costs energy. The guest comes from face-centred cubic Ag. A removed host atom joins the host. A relaxation volume is by how much the defect would swell a free crystal, from the cell's pressure. The strain energy is roughly what that swelling would take off the solution energy, and hasn't been taken off. A route's highest saddle includes the making of any vacancy, and so is its activation energy in equilibrium, along its easiest direction. Routes and sites that aren't listed aren't compared, and may be lower.", "known_errors": "These solution energies haven't been checked against measurements. In metals, solutes' activation energies by vacancies were on average 6% off the measured ones, and their differences 74%. That misses our mark for the differences. In tests, a final mesh 1.6 times as dense moved 9 solution energies by 0.03 eV on average (0.9% of their size, and 0.06 eV at most). Cells of twice the size moved 15 solution energies by 0.05 eV on average (1.4% of their size, and 0.19 eV at most). VASP in our DFT code's place moved 9 solution energies by 0.01 eV on average (0.3% of their size, and 0.03 eV at most).", "host": {"name": "Mo", "structure": "body-centred cubic", "space_group": "Im-3m (229)", "r²SCAN lattice constants, Å": [3.151, 3.151, 3.151], "r²SCAN bulk modulus, GPa": 273, "supercell": "108 sites, at least 13.37 Å from their images"}, "sites": {"on the Mo site": {"solution energy, eV": {"r²SCAN": 2.06, "PBEsol": 1.83, "RPBE": 1.97, "optB86b-vdW": 1.83}, "agreement": "r²SCAN, PBEsol, RPBE and optB86b-vdW put it from 1.83 to 2.06 eV, a spread of 11% of r²SCAN's value.", "in r²SCAN": {"guest's nearest atoms' distances, Å": {"Mo": [2.79, 2.79, 2.79, 2.79, 2.79, 2.79, 2.79, 2.79, 3.11, 3.11, 3.11, 3.11, 3.11, 3.12]}, "guest's Bader charge, e": -0.61, "guest's Bader volume, Å³": 16.4, "guest's moment, μB": 0.0, "relaxation volume, Å³": 1.1, "those distances in the perfect crystal, Å": {"Mo": [2.73, 2.73, 2.73, 2.73, 2.73, 2.73, 2.73, 2.73, 3.15, 3.15, 3.15, 3.15, 3.15, 3.15]}, "guest's distance from the site, Å": 0.0, "largest move of a host atom, Å": 0.06, "strain energy of the fixed cell, eV": 0.0, "atoms around the guest (x y z from it, Å)": "Mo 1.61 -1.61 1.61; Mo -1.61 -1.61 1.61; Mo 1.61 -1.61 -1.61; Mo -1.61 -1.61 -1.62; Mo 1.61 1.61 1.61; Mo -1.61 1.61 1.61; Mo 1.61 1.61 -1.61; Mo -1.61 1.61 -1.61; Mo 0.00 0.00 3.11; Mo 3.11 0.00 0.00; Mo -3.11 0.00 0.00; Mo 0.00 -3.11 0.00; Mo 0.00 0.00 -3.11; Mo 0.00 3.12 0.00"}}}, "compared": {"each route's highest saddle over the guest on its lowest site, eV": {"by vacancies": {"r²SCAN": 3.95, "PBEsol": 3.73, "RPBE": 3.48, "optB86b-vdW": 3.6}}}, "run_times": ["r²SCAN relaxation of the perfect supercell, in our DFT code (108 atoms): 127 s on 16 vCPUs (AMD EPYC).", "r²SCAN single points at the full cutoff, on the fine mesh with a search for lower electronic states, and on the coarse mesh, in our DFT code (108 atoms): 882 s on 16 vCPUs (AMD EPYC).", "single points in PBEsol, RPBE, optB86b-vdW, in our DFT code, 2 runs (108 atoms): 174 to 394 s each on 8 vCPUs (AMD EPYC).", "relaxations of a reference crystal or molecule in each functional, in our DFT code, 4 runs (1 to 4 atoms): 5 to 11 s each on 8 vCPUs (AMD EPYC).", "a search for single sites' forms with the learned potential PET-OMat-S 1.0, which only proposes structures (108 atoms): 49 s on 4 vCPUs (AMD EPYC).", "r²SCAN relaxations of one site, in our DFT code (108 atoms): 234 s on 8 vCPUs (AMD EPYC).", "r²SCAN single points at the full cutoff, on the fine mesh with a search for lower electronic states, and on the coarse mesh, in our DFT code (108 atoms): 834 s on 32 vCPUs (AMD EPYC)."]}